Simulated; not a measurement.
{"material": "amorphous Si₆₅H₂₂N₇C₆ at 2.010 g/cm³", "family": "covalent amorphous films", "design": {"base": "Si", "second": "N", "second_percent": 7, "third": "C", "third_percent": 6, "fourth": "H", "fourth_percent": 22, "packing": 87}, "nominal_atomic_percent": {"C": 6.0, "H": 22.0, "N": 7.0, "Si": 65.0}, "method": "One cell of this glass, which learned potentials quenched from the melt and DFT then relaxed. One cell's values scatter about the glass's. Springs hindered gas molecules from forming while it was hot, and where there is Si they also hinder any O from bonding to C or H. The density is an input. So fast a quench leaves far more dangling bonds than a real film has, and the composition may really crystallise or unmix. VASP then calculated the cells in r²SCAN+rVV10 at one k-point, without spin. A cell counts as relaxed if no force is over 0.15 eV/Å. A learned potential proposes how the ions follow a strain or a field, and directions in which it slides are pinned. That can leave one cell's modulus a fifth too high. The moduli are Voigt's averages, an upper bound. Neighbours are counted within 0.4 Å of the sum of their covalent radii but not across four-membered rings, and their means are over the atoms other than hydrogen. The mean bond length averages each kind of bond's median, and leaves out bonds to hydrogen. The formation energy is from the elements' crystals and molecules, whose runs had their own cutoff and k-meshes, with no correction. The electrons' responses are plain r²SCAN's. The spectrum is of independent electrons on a finer mesh, with the empty bands raised by HSE06's shift. The index is at 633 nm, from ε∞ in a finite field, with that spectrum's dispersion. A defect's absorption can pull a cell's index below √ε∞.", "check_against_measurements": {"summary": "Against measurements on deposited films, at their measured densities, this method's mean error, and its root-mean-square error in a change, were: Young's modulus 15% high and 31% (9 cases, and 4 with no value); index 31% high and 76% (10 cases, and 7 with no value); dielectric constant κ 4% low and 23% (13 cases, and 1 with no value). Over amorphous materials of all sorts, they were 1% high and 2% for 50 bond lengths, and 1% high and 13% for 53 coordination numbers. The index did no better than predicting no change. No formation energy or thermal conductivity was compared.", "properties": {"Young's modulus": {"bar": "missed, with an error in a change of 31%, against a bar of 22% and 143% for predicting no change", "least_change_taken_as_resolved": "37%"}, "dielectric constant κ": {"bar": "missed, with an error in a change of 23%, against a bar of 15% and 40% for predicting no change", "least_change_taken_as_resolved": "27%"}, "mean bond length": {"bar": "missed, with an error in a change of 2.7% among films, against a bar of 2% and 22% for predicting no change", "least_change_taken_as_resolved": "4%"}, "mean coordination number": {"bar": "missed, with an error in a change of 13% (15% among films), against a bar of 10% and 69% for predicting no change", "least_change_taken_as_resolved": "17%"}}, "failed": {"refractive index": "an error in a change of 76%, against a bar of 3.5% and 18% for predicting no change"}}, "caution": "Some of these results are doubtful; see the notes after them.", "atoms_in_the_cell": {"C": 7, "H": 26, "N": 8, "Si": 77}, "density_g_per_cm3": 2.01, "youngs_modulus_gpa": 87.934, "mean_coordination": 3.87, "mean_bond_length_angstrom": 2.259, "formation_energy_ev_per_atom": 0.057, "pressure_gpa": -1.36, "static_dielectric_constant": 13.196, "refractive_index": 3.612, "bulk_modulus_gpa": 52.845, "shear_modulus_gpa": 35.96, "electronic_dielectric_constant": 11.326, "hse06_gap_between_levels_at_gamma_ev": 0.64, "failures": [], "structure_from_the_learned_potential": {"cubic_cell_side_angstrom": 12.536, "positions_angstrom": {"C": [[12.241, 7.342, 9.006], [0.55, 5.145, 3.086], [0.479, 2.432, 9.253], [10.795, 6.562, 11.622], [11.279, 3.747, 6.143], [1.862, 5.133, 0.88], [1.027, 5.945, 1.877]], "H": [[1.283, 5.118, 3.895], [12.216, 10.431, 8.092], [10.753, 4.057, 7.047], [11.23, 7.253, 8.604], [0.336, 4.113, 2.812], [10.483, 3.398, 11.178], [12.4, 1.993, 8.465], [11.281, 2.659, 6.076], [10.778, 4.163, 5.268], [0.372, 7.333, 8.141], [10.887, 3.913, 2.111], [12.413, 3.176, 9.776], [10.366, 6.01, 12.46], [1.473, 5.146, 9.777], [12.306, 4.11, 6.182], [1.293, 4.245, 0.576], [11.876, 6.612, 11.769], [9.401, 4.984, 9.276], [2.018, 5.723, 12.506], [1.325, 2.935, 8.783], [12.173, 5.568, 3.504], [0.134, 6.284, 1.331], [6.574, 10.12, 5.19], [10.593, 6.003, 10.711], [12.45, 6.453, 9.593], [0.583, 2.38, 4.354]], "N": [[6.967, 2.906, 3.784], [2.979, 8.967, 8.67], [1.284, 8.84, 10.988], [4.021, 8.529, 11.345], [0.348, 10.199, 8.822], [10.924, 9.424, 10.673], [2.374, 8.483, 1.063], [4.993, 9.792, 1.005]], "Si": [[9.922, 9.059, 1.268], [3.713, 7.218, 3.926], [4.983, 0.11, 5.024], [3.601, 9.195, 5.225], [8.142, 1.356, 11.377], [12.36, 8.626, 3.314], [9.435, 12.349, 6.296], [1.989, 10.379, 8.282], [8.739, 10.952, 4.535], [5.417, 10.462, 4.301], [7.201, 7.306, 5.487], [10.031, 8.273, 11.652], [12.041, 9.978, 1.419], [6.002, 12.491, 7.157], [1.313, 0.751, 1.779], [8.048, 2.119, 9.104], [7.165, 3.221, 5.48], [2.737, 8.18, 10.23], [3.582, 4.519, 1.408], [7.842, 1.411, 6.852], [8.055, 5.951, 2.24], [5.833, 1.366, 9.148], [3.456, 5.984, 7.349], [6.146, 7.279, 3.182], [5.328, 4.48, 6.652], [8.139, 12.219, 2.646], [12.425, 8.957, 9.921], [6.616, 7.227, 9.365], [1.825, 7.559, 2.461], [10.037, 7.527, 3.013], [4.249, 2.936, 12.342], [3.513, 1.009, 7.562], [1.831, 1.755, 3.845], [4.774, 12.354, 10.697], [3.953, 8.272, 7.351], [4.021, 8.425, 0.538], [11.553, 0.264, 11.41], [2.789, 5.826, 9.627], [2.77, 12.299, 9.408], [4.722, 11.505, 0.562], [10.602, 9.085, 6.613], [8.123, 10.486, 1.149], [11.823, 12.28, 1.183], [2.684, 0.284, 5.471], [5.076, 6.382, 1.194], [6.467, 5.158, 10.393], [8.149, 11.47, 11.479], [8.078, 4.446, 8.853], [2.461, 11.733, 0.495], [6.38, 10.822, 10.092], [10.916, 12.021, 4.555], [6.214, 9.53, 2.234], [3.537, 3.38, 3.517], [5.461, 1.952, 3.601], [9.503, 10.764, 7.981], [6.062, 0.548, 1.8], [4.32, 4.183, 10.329], [9.076, 8.609, 4.884], [7.619, 5.21, 6.58], [1.37, 9.538, 0.079], [5.624, 8.785, 10.712], [7.111, 6.071, 0.006], [12.19, 10.111, 5.164], [10.217, 2.181, 12.009], [1.857, 10.639, 5.898], [6.536, 2.349, 0.396], [3.613, 5.165, 5.137], [7.697, 3.553, 2.274], [9.943, 2.818, 1.767], [10.263, 0.687, 2.637], [6.3, 8.377, 7.382], [10.206, 11.022, 10.342], [1.038, 1.066, 10.421], [4.42, 3.02, 8.283], [2.331, 1.478, 12.328], [7.111, 10.519, 7.92], [7.723, 7.948, 11.337]]}}, "structure_relaxed_by_dft": {"cubic_cell_side_angstrom": 12.536, "positions_angstrom": {"C": [[12.245, 7.249, 9.099], [0.571, 5.123, 3.087], [0.404, 2.47, 9.258], [10.771, 6.524, 11.688], [11.326, 4.004, 6.216], [1.843, 5.103, 0.87], [1.02, 5.926, 1.869]], "H": [[1.353, 5.035, 3.851], [12.201, 10.3, 8.041], [10.866, 4.299, 7.162], [11.228, 7.102, 8.727], [0.281, 4.107, 2.802], [10.492, 3.376, 11.15], [12.325, 2.017, 8.469], [11.187, 2.932, 6.057], [10.862, 4.557, 5.397], [0.368, 7.199, 8.224], [10.928, 3.896, 2.027], [12.318, 3.199, 9.786], [10.325, 5.992, 12.536], [1.512, 5.167, 9.782], [12.394, 4.233, 6.249], [1.271, 4.205, 0.583], [11.854, 6.565, 11.857], [9.458, 4.851, 9.24], [1.992, 5.68, 12.48], [1.23, 3.005, 8.782], [12.244, 5.586, 3.573], [0.104, 6.249, 1.343], [6.501, 10.029, 5.234], [10.581, 5.941, 10.785], [12.493, 6.418, 9.757], [0.599, 2.445, 4.389]], "N": [[6.995, 2.882, 3.794], [2.979, 8.989, 8.654], [1.292, 8.855, 10.979], [4.024, 8.603, 11.337], [0.326, 10.138, 8.798], [10.912, 9.39, 10.674], [2.374, 8.476, 1.039], [4.979, 9.804, 1.022]], "Si": [[9.918, 9.037, 1.272], [3.709, 7.266, 3.919], [4.993, 0.096, 5.063], [3.561, 9.238, 5.211], [8.097, 1.358, 11.341], [12.391, 8.637, 3.3], [9.584, 12.314, 6.275], [1.962, 10.391, 8.277], [8.784, 10.964, 4.511], [5.41, 10.45, 4.301], [7.214, 7.324, 5.453], [10.014, 8.245, 11.661], [12.023, 9.987, 1.414], [6.159, 12.437, 7.075], [1.305, 0.76, 1.816], [7.84, 2.09, 9.048], [7.393, 3.194, 5.454], [2.756, 8.211, 10.223], [3.586, 4.525, 1.386], [7.983, 1.33, 6.817], [8.07, 5.976, 2.245], [5.631, 1.245, 8.98], [3.495, 6.001, 7.351], [6.089, 7.263, 3.157], [5.325, 4.538, 6.636], [8.136, 12.217, 2.625], [12.413, 8.916, 9.922], [6.568, 7.229, 9.366], [1.817, 7.551, 2.44], [10.095, 7.512, 3.024], [4.252, 2.914, 12.322], [3.226, 1.218, 7.641], [1.829, 1.783, 3.875], [4.749, 12.297, 10.665], [3.972, 8.317, 7.328], [4.025, 8.424, 0.524], [11.525, 0.237, 11.394], [2.826, 5.849, 9.641], [2.694, 12.312, 9.429], [4.7, 11.509, 0.561], [10.673, 8.947, 6.614], [8.129, 10.479, 1.131], [11.812, 12.286, 1.172], [2.689, 0.318, 5.514], [5.098, 6.369, 1.151], [6.506, 5.161, 10.39], [8.135, 11.47, 11.46], [8.09, 4.403, 8.848], [2.425, 11.73, 0.511], [6.394, 10.803, 10.056], [10.984, 12.009, 4.478], [6.219, 9.517, 2.237], [3.561, 3.378, 3.509], [5.468, 1.936, 3.634], [9.565, 10.68, 7.928], [6.055, 0.541, 1.811], [4.355, 4.192, 10.327], [9.118, 8.633, 4.877], [7.598, 5.217, 6.58], [1.358, 9.538, 0.068], [5.644, 8.782, 10.715], [7.139, 6.023, 12.527], [12.187, 10.092, 5.156], [10.189, 2.159, 11.966], [1.827, 10.679, 5.906], [6.525, 2.343, 0.395], [3.639, 5.179, 5.113], [7.702, 3.571, 2.249], [9.937, 2.826, 1.718], [10.241, 0.694, 2.604], [6.31, 8.353, 7.365], [10.212, 10.991, 10.306], [0.987, 1.11, 10.436], [4.361, 3.1, 8.252], [2.306, 1.45, 12.338], [7.191, 10.475, 7.899], [7.731, 7.907, 11.299]]}}, "notes_on_the_results": {"known_limit": "A later test found that the cells of amorphous Si₆₅H₂₂N₇C₆ at 2.010 g/cm³ (a packing of 87) have partly unmixed. On average, Si is 89% of the atoms in a cell's richer half and 44% in the other, where a random mix would give about 72% and 58%. The means over the cells may therefore depend on their size, and needn't be a uniform film's. "}, "run_times": ["melt and quenches on learned NEPs in LAMMPS, and an anneal on PET-MAD-S 1.6, 6 runs (117 to 118 atoms): 4,382 to 6,658 s each on 4 vCPUs (AMD EPYC, Intel Xeon).", "r²SCAN+rVV10 relaxation in VASP, 6 runs (117 to 118 atoms): 613 to 1,630 s each on 16 vCPUs (AMD EPYC, Intel Xeon).", "r²SCAN response to a field in VASP, 3 runs (117 to 118 atoms): 2,498 to 3,661 s each on 16 vCPUs (AMD EPYC).", "r²SCAN+rVV10 force constants in VASP, 3 runs (117 to 118 atoms): 713 to 2,418 s each on 16 vCPUs (AMD EPYC, Intel Xeon).", "r²SCAN+rVV10 elastic constants in VASP, 6 runs (117 to 118 atoms): 909 to 3,397 s each on 16 vCPUs (AMD EPYC, Intel Xeon).", "HSE06 levels in VASP, 4 runs (117 to 118 atoms): 124 to 178 s each on 16 vCPUs (AMD EPYC, Intel Xeon).", "r²SCAN optical spectrum in VASP, 4 runs (117 to 118 atoms): 571 to 1,018 s each on 16 vCPUs (AMD EPYC).", "r²SCAN response to a field in VASP, with no result: 3,654 s on 16 vCPUs (Intel Xeon)."]}